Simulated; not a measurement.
{"formula": "Cu", "space_group": "Fm-3m", "property": "relaxed structure and ground state", "method": {"name": "LDA", "program": "dft", "in_general": "The crystal is relaxed with density functional theory in a plane-wave PAW code, using LDA, the local density approximation, with spin. DFT starts from a learned potential's guess (PET-MAD or PET-OMat) where that lies near the starting structure, and from the starting structure too where the guess goes far. A few collinear magnetic orders are tried wherever a moment survives, and the relaxation keeps the starting symmetry unless such an order lowers it. All this is at 0 K, for perfectly ordered crystals, without zero-point energy, spin–orbit coupling, a Hubbard U or long-range dispersion forces."}, "structure": {"cell": {"a": 3.518}, "sites": [["Cu", "4a", 0, 0, 0]], "relaxed_in": "LDA", "starting_structure": "a measured one from the Crystallography Open Database", "before_relaxation": {"space_group": "Fm-3m", "cell": {"a": 3.613}, "sites": [["Cu", "4a", 0, 0, 0]]}}, "values": {"volume_Å3_per_atom": 10.88, "density_g_per_cm3": 9.7, "formation_energy_eV_per_atom": 0.0, "band_gap_eV": 0.0, "magnetic_order": "none"}, "measured": ["Measured at 293 K: a = 3.613 Å (Suh et al., Journal of Materials Science, 1988; COD 9013014). The relaxed volume is 7.7% smaller."], "notes_on_the_results": {"notes": ["Relaxed Cu: space group Fm-3m, 1 atom in the primitive cell, 10.88 Å³ per atom, 9.70 g/cm³", "Neighbours: Cu has 12 Cu at 2.49 Å [cuboctahedron].", "Formation energy: 0.000 eV per atom, from fcc Cu (space group Fm-3m).", "Magnetism: no moments. No lower state came from starting with parallel spins.", "Band gap (LDA): none, so it is a metal. The density of states at the Fermi level, averaged over about 0.1 eV, is 0.29 per eV per atom."]}, "run_times": {"this_calculation": ["LDA single point, 3 runs (1 atom): from 1 s (9×9×9 k-mesh, spin-polarised) to 1 s (17×17×17 k-mesh, light settings) on 4 vCPUs (AMD EPYC), summing to 3 s.", "LDA relaxation, 2 runs (1 atom, 4 steps): 2 s (20×20×20 k-mesh) and 4 s (27×27×27 k-mesh) on 4 vCPUs (AMD EPYC).", "LDA single point with band energies (1 atom, 16×16×16 k-mesh, bands at 515 k-points): 1 s on 4 vCPUs (AMD EPYC).", "Together these used 40 vCPU-seconds."]}}